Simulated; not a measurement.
{"formula": "Co3Rh", "space_group": "Pm-3m", "property": "relaxed structure and formation energy", "method": {"name": "r²SCAN", "program": "dft", "known_error": "On magnetic metals in our tests, it missed measured formation enthalpies by 0.08 eV per atom and volumes by 2% on average. Its competing phases and elements may have used one too. Put on one zero, their energies agreed within 0.13 meV per atom in nine of ten, but about one magnetic run in fifty ended in another state."}, "notes": ["A learned potential took the relaxation's first steps, and DFT finished it. No distortion of lower symmetry was looked for, except any that an order of spins or orbitals brings, so the crystal may be unstable against one.", "The hull is built from a list of measured and predicted phases of these elements, in the same method. Most of those were relaxed by a learned potential and then loosely by DFT, which in a few left the potential's cell as it was.", "In our tests the cohesive energies of 22 transition metals missed by 0.4 eV per atom on average, and a compound carries its elements' errors in proportion.", "The states at the Fermi level are averaged over about 0.1 eV.", "The formation energy is relative to ferromagnetic fcc Co (lower in r²SCAN than its usual form) and fcc Rh.", "r²SCAN puts the magnetic metals Cr, Fe and Co too low in energy beside many of their compounds, so one that has been made can seem unstable, most of all where that element is among its competing phases. In our tests, the formation energies of CoSb, Co₂P, Zr₂Co, HfCo₂, FeGe, FeSi and Cr₃Si lay about 0.1 to 0.2 eV per atom above measured ones, but those of Pt's alloys with Cr or Fe (CrPt₃, FePt, FePt₃ and Fe₃Pt) lay about as far below.", "The calculation leaves out spin–orbit coupling, which is strong on Rh, and can change or remove the moments, and with them the order and any gap.", "r²SCAN can give a metal moments that are too large, or that the real one lacks, and can choose the wrong order."], "values": {"formation_energy_eV_per_atom": 0.002, "energy_above_hull_meV_per_atom": 18, "cohesive_energy_eV_per_atom": 4.9, "band_gap_eV": 0.0, "states_at_fermi_level_per_eV_per_atom": 0.81, "unenhanced_sommerfeld_coefficient_mJ_per_K2_per_mol_of_atoms": 1.91, "density_g_per_cm3": 9.76, "volume_Å3_per_atom": 11.89, "magnetic_order": "ferromagnetic", "kind_of_order_is_decided_in_this_method": true, "net_moment_μB_per_formula_unit": 6.88, "dimensions_of_bonding": 3, "is_polar": false, "nearest_neighbours_Å": {"Co–Co": 2.56, "Co–Rh": 2.56}, "neighbours": {"Co": "8 Co at 2.56 Å and 4 Rh at 2.56 Å [cuboctahedron]", "Rh": "12 Co at 2.56 Å [cuboctahedron]"}, "shortest_distances_of_other_pairs_Å": {"Rh–Rh": 3.62}, "lowest_mixture_of_other_formulas": [{"formula": "Co7Rh6", "space_group": "R-3m", "share_of_atoms": 0.542, "formation_energy_eV_per_atom": -0.029, "structure_is_from": "our own calculations"}, {"formula": "Co", "share_of_atoms": 0.458}], "energy_above_that_mixture_meV_per_atom": 18}, "structure": {"cell": {"a": 3.623}, "sites": [["Co", "3c", 0, 0.5, 0.5], ["Rh", "1a", 0, 0, 0]], "relaxed_in": "r²SCAN", "before_relaxation": {"source": "a calculated one from the Open Quantum Materials Database", "space_group": "Pm-3m", "cell": {"a": 3.612}, "sites": [["Co", "3c", 0, 0.5, 0.5], ["Rh", "1a", 0, 0, 0]]}}, "notes_on_the_results": {"notes": ["Another structure of this formula, one built by analogy with a form of Ni₃Rh, in space group P6_3/mmc, lies 1 meV per atom above the crystal, which counts as a tie, and its volume is about 2% smaller.", "The relaxed crystal is itself among the listed phases, one built by analogy with a form of RhIr₃."]}, "run_times": {"relaxation_and_ground_state": ["The learned potential PET-OMat, first guess at the structure, which DFT may not use (4 atoms): 7 s on 4 vCPUs (Intel Xeon).", "r²SCAN single point, 10 runs: from 5 s (4 atoms, 256 k-points, spin-polarised) to 41 s (8 atoms, 968 k-points, spin-polarised) on 4 vCPUs (AMD EPYC), summing to 2.4 min.", "r²SCAN single point, 2 runs (16 atoms, spin-polarised): 9 s (256 k-points, light settings) and 12 s (500 k-points) on 16 vCPUs (AMD EPYC).", "r²SCAN relaxation (4 atoms, 864 k-points, spin-polarised, 5 steps): 8 s on 4 vCPUs (AMD EPYC).", "r²SCAN relaxation, 4 runs (spin-polarised): from 9 s (4 atoms, 4,394 k-points, 2 steps) to 21 s (16 atoms, 242 k-points, 6 steps) on 16 vCPUs (AMD EPYC), summing to 53 s.", "r²SCAN single point, 3 runs (spin-polarised, light settings): from 11 s to 2.0 min (both of those: 4 atoms, 11×11×11 k-mesh) on 4 vCPUs (AMD EPYC), summing to 3.9 min.", "r²SCAN single point with band energies (4 atoms, 4,394 k-points, bands at 176 k-points, spin-polarised): 20 s on 4 vCPUs (AMD EPYC).", "Together these used 47 vCPU-minutes."]}}